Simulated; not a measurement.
{"formula": "NaGe3P3", "space_group": "Pmc2_1", "property": "relaxed structure and ground state", "method": {"name": "RPBE", "program": "dft", "in_general": "The crystal is relaxed with density functional theory in a plane-wave PAW code, using RPBE, a GGA functional, with spin. DFT starts from a learned potential's guess (PET-MAD or PET-OMat) where that lies near the starting structure, and from the starting structure too where the guess goes far. A few collinear magnetic orders are tried wherever a moment survives, and the relaxation keeps the starting symmetry unless such an order lowers it. All this is at 0 K, for perfectly ordered crystals, without zero-point energy, spin–orbit coupling, a Hubbard U or long-range dispersion forces."}, "values": {"volume_Å3_per_atom": 24.63, "density_g_per_cm3": 3.22, "formation_energy_eV_per_atom": -0.194, "band_gap_eV": 1.25, "least_direct_gap_eV": 1.54, "magnetic_order": "none"}, "structure": {"cell": {"a": 3.695, "b": 8.657, "c": 10.781}, "sites": [["Na", "2a", 0, 0.1304, 0], ["Ge", "2a", 0, 0.2059, 0.2876], ["Ge", "2a", 0, 0.5029, 0.8475], ["Ge", "2b", 0.5, 0.3252, 0.5809], ["P", "2a", 0, 0.2804, 0.7146], ["P", "2b", 0.5, 0.1342, 0.4243], ["P", "2b", 0.5, 0.4315, 0.9803]], "relaxed_in": "RPBE", "starting_structure": "a measured one from the Crystallography Open Database", "before_relaxation": {"space_group": "Pmc2_1", "cell": {"a": 3.628, "b": 8.407, "c": 10.332}, "sites": [["Na", "2a", 0, 0.13, 0], ["Ge", "2a", 0, 0.2058, 0.277], ["Ge", "2a", 0, 0.4969, 0.8549], ["Ge", "2b", 0.5, 0.3148, 0.588], ["P", "2a", 0, 0.2654, 0.7242], ["P", "2b", 0.5, 0.1288, 0.423], ["P", "2b", 0.5, 0.4323, 0.9948]]}}, "measured": ["Measured at 93 K: a = 3.628 Å, b = 8.407 Å and c = 10.332 Å (Feng et al., Dalton Transactions, 2011; COD 7017702). The relaxed volume is 9.4% larger. In the measured cell, the relaxed fractional coordinates put every atom within 0.15 Å of its measured place. One Ge atom's nearest Na in the measured crystal lies at 2.93 Å, and in the relaxed one those two lie 3.17 Å apart. Either the calculation or the measurement may be at fault, since published coordinates are often much less sure than the cell."], "notes_on_the_results": {"notes": ["Relaxed NaGe₃P₃: space group Pmc2_1, 14 atoms in the primitive cell, 24.63 Å³ per atom, 3.22 g/cm³", "Neighbours: Na has 5 P (2 at 3.05, 2 at 3.20 and 1 at 3.34 Å) and 1 Ge at 3.17 Å. Ge1 has 2 P at 2.44 Å, 1 Ge at 2.60 Å and 1 Na at 3.17 Å. Ge2 has 3 P (1 at 2.40 and 2 at 2.42 Å) and 1 Ge at 2.60 Å [GeP₃, with angles of 99 and 100°]. Ge3 has 4 P (1 at 2.36, 1 at 2.37 and 2 at 2.38 Å) [GeP₄ tetrahedron, angles 102 to 115°]. P1 has 3 Ge (2 at 2.38 and 1 at 2.40 Å) and 1 Na at 3.34 Å. P2 and P3 have 3 Ge at 2.36 to 2.44 Å and 2 Na at 3.05 to 3.20 Å. The shortest Na–Na distance is 3.69 Å.", "Formation energy: −0.194 eV per atom, from bcc Na (space group Im-3m), Ge (space group Fd-3m) and black P (space group Cmce; measured enthalpies usually start from red P or else from white P, which lies higher).", "Magnetism: no moments survive from a start with parallel spins.", "Band gap (RPBE): 1.25 eV, indirect, from a point near k = (0, 0, 0.44) to the zone-boundary point k = (0.5, 0, 0). The least direct gap is 1.54 eV, at a point near k = (0, 0, 0.39). Here k is in the reciprocal axes of the conventional cell."]}, "run_times": {"this_calculation": ["RPBE single point, 2 runs (14 atoms): 35 s (32 k-points, spin-polarised) and 43 s (120 k-points) on 4 vCPUs (Intel Xeon).", "RPBE relaxation (14 atoms, 32 k-points, 8 steps): 80 s on 4 vCPUs (Intel Xeon).", "RPBE single point with band energies, 3 runs (14 atoms, 36 k-points): from 26 s (bands at 7 k-points) to 96 s (bands at 72 k-points) on 4 vCPUs (Intel Xeon), summing to 2.8 min.", "Together these used 22 vCPU-minutes."]}}